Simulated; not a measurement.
{"formula": "RbAgTcF6", "space_group": "P-31c", "property": "relaxed structure and formation energy", "method": {"name": "r²SCAN", "program": "dft", "known_error": "On oxides and halides in our tests, it missed measured formation enthalpies by 0.07 eV per atom and volumes by 1% on average. Its competing phases and elements may have used any of our builds. Put on one zero, their energies agreed within 0.13 meV per atom in nine of ten, but about one magnetic run in fifty ended in another state."}, "notes": ["A learned potential took the relaxation's first steps, and DFT finished it. No distortion of lower symmetry was looked for, except any that an order of spins or orbitals brings, so the crystal may be unstable against one.", "The hull is built from a list of measured and predicted phases of these elements, in the same method. Most of those were relaxed by a learned potential and then loosely by DFT, which in a few left the potential's cell as it was.", "In our tests the cohesive energies of 22 transition metals missed by 0.4 eV per atom on average, and a compound carries its elements' errors in proportion.", "The density takes Tc's mass number as 98.", "The formation energy is relative to bcc Rb, fcc Ag, hcp Tc and F₂ molecules.", "Our list of phases has no other structure of this formula, so none was compared.", "Technetium has no stable isotope, so this crystal is radioactive.", "r²SCAN can choose the wrong magnetic order, or give one to a crystal that really has none."], "caution": "Some of these results are doubtful; see the notes after them.", "structure": {"cell": {"a": 6.425, "c": 7.885}, "sites": [["Rb", "2c", "1/3", "2/3", 0.25], ["Ag", "2b", 0, 0, 0], ["Tc", "2d", "2/3", "1/3", 0.25], ["F", "12i", 0.096, 0.4066, 0.6097]], "relaxed_in": "r²SCAN", "before_relaxation": {"source": "a calculated one from the Alexandria database", "space_group": "P-31c", "cell": {"a": 6.499, "c": 8.329}, "sites": [["Rb", "2c", "1/3", "2/3", 0.25], ["Ag", "2b", 0, 0, 0], ["Tc", "2d", "2/3", "1/3", 0.25], ["F", "12i", 0.0938, 0.4065, 0.6156]]}}, "values": {"formation_energy_eV_per_atom": -2.356, "energy_above_hull_meV_per_atom": 42, "cohesive_energy_eV_per_atom": 4.04, "band_gap_eV": 2.61, "gap_is_direct": false, "least_direct_gap_eV": 3.07, "density_g_per_cm3": 4.77, "volume_Å3_per_atom": 15.66, "magnetic_order": "ferromagnetic", "kind_of_order_is_decided_in_this_method": false, "net_moment_μB_per_formula_unit": 3.0, "dimensions_of_bonding": 3, "is_polar": false, "nearest_neighbours_Å": {"Tc–F": 1.95, "Ag–F": 2.52, "Rb–F": 2.78}, "neighbours": {"Rb": "12 F (6 at 2.78 and 6 at 3.26 Å)", "Ag": "6 F at 2.52 Å", "Tc": "6 F at 1.95 Å [TcF₆ octahedron, angles 84 to 95°]", "F": "1 Tc at 1.95 Å, 1 Ag at 2.52 Å and 2 Rb at 2.78 and 3.26 Å"}, "shortest_distances_of_other_pairs_Å": {"Rb–Tc": 3.71, "Ag–Ag": 3.94}, "lowest_mixture_of_other_formulas": [{"formula": "Ag2TcF6", "space_group": "P4_2/mnm", "share_of_atoms": 0.5, "formation_energy_eV_per_atom": -1.924, "structure_is_from": "OQMD"}, {"formula": "Rb2TcF6", "space_group": "P-3m1", "share_of_atoms": 0.5, "formation_energy_eV_per_atom": -2.873}], "energy_above_that_mixture_meV_per_atom": 42}, "notes_on_the_results": {"notes": ["Another state ties with parallel spins, which are shown by convention.", "The lowest orders that were compared lie within 1 meV per magnetic atom of each other, so in this method the crystal would order only below about 10 K, if at all, unless other pairs of spins couple more strongly.", "Through its 6 F, Ag shares corners with 6 Tc. Through its 6 F, Tc shares corners with 6 Ag. That count leaves out Rb.", "The magnetic order is undecided, since the lowest states are too close to rank with confidence.", "The gap depends on the order: in r²SCAN and on the same k-points, another state, with opposed spins and no net moment, has a gap that is 0.09 eV wider.", "The band gap runs from the top of the valence bands at M in the majority spin to the bottom of the conduction bands at a point near k = (0.67, −0.33, 0.08) in the other. The least direct gap within one spin lies at Γ. Here k is in the reciprocal axes of the conventional cell.", "Without a U, the gap in r²SCAN of a compound with moments on an open d shell can be several times too narrow."]}, "run_times": {"relaxation_and_ground_state": ["The learned potential PET-MAD, first guess at the structure, which DFT may not use (18 atoms): 10 s on 4 vCPUs (AMD EPYC).", "r²SCAN single point, 6 runs: from 11 s (18 atoms, 3×3×3 k-mesh, light settings) to 37 s (36 atoms, 12 k-points, spin-polarised, light settings) on 4 vCPUs (Intel Xeon), summing to 1.9 min.", "r²SCAN single point, 3 runs (36 atoms, 12 k-points, spin-polarised, light settings): 14 to 16 s each on 16 vCPUs (Intel Xeon), summing to 45 s.", "r²SCAN relaxation, 3 runs (spin-polarised): from 10 s (18 atoms, 48 k-points, 6 steps) to 91 s (36 atoms, 90 k-points, 2 steps) on 16 vCPUs (Intel Xeon), summing to 1.9 min.", "r²SCAN single point with band energies, 2 runs (18 atoms, 180 k-points, spin-polarised): 11 s (bands at 15 k-points) and 20 s (bands at 34 k-points) on 16 vCPUs (Intel Xeon).", "Together these used 60 vCPU-minutes."]}}